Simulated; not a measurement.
{"formula": "KTlZnCl6", "space_group": "P312", "property": "electric field gradients and quadrupole couplings", "method": {"name": "r²SCAN+rVV10", "program": "dft", "known_error": "In our tests on 74 crystals, 83 quadrupole couplings of various elements lay typically 10% from the measured ones, and within 25% four times in five, though small ones can be far off."}, "notes": ["The gradients are for atoms at rest. Vzz is the tensor's principal value of largest size. A coupling is the size of eQVzz/h, for the isotope's tabulated quadrupole moment Q (Stone, IAEA, INDC(NDS)-0833, 2021).", "Spin–orbit coupling is left out, which can move the gradients at and beside Tl. In our tests it moved some heavy elements' by next to nothing, and Bi's in Bi₂Se₃ by over half.", "We haven't compared a gradient at Tl with measurement, so the known error doesn't cover it.", "The remaining notes are on the crystal's structure and ground state.", "The gap of a halide in r²SCAN+rVV10 is typically 25 to 35% too narrow, by our tests."], "caution": "Some of these results are doubtful; see the notes after them.", "values": {"sites": {"K": {"Vzz_1e21_V_per_m2": -0.78, "asymmetry": 0.0, "isotope": "39K", "quadrupole_coupling_size_MHz": 1.14, "highest_NQR_line_MHz": 0.572}, "Tl": {"Vzz_1e21_V_per_m2": 2.14, "asymmetry": 0.0}, "Zn": {"Vzz_1e21_V_per_m2": -0.196, "asymmetry": 0.0, "isotope": "67Zn", "quadrupole_coupling_size_MHz": 0.578, "highest_NQR_line_MHz": 0.173}, "Cl": {"Vzz_1e21_V_per_m2": -11.2, "asymmetry": 0.89, "Vzz_axis": "at 89° to its shortest bond (to Zn)", "isotope": "35Cl", "quadrupole_coupling_size_MHz": 22.1, "highest_NQR_line_MHz": 12.4}}}, "structure": {"cell": {"a": 6.542, "c": 6.71}, "sites": [["K", "1a", 0, 0, 0], ["Tl", "1d", "1/3", "2/3", 0.5], ["Zn", "1f", "2/3", "1/3", 0.5], ["Cl", "6l", 0.3775, 0.0162, 0.7162]], "relaxed_in": "r²SCAN+rVV10", "starting_structure": "a calculated one from the Alexandria database"}, "ground_state": {"method": "r²SCAN+rVV10", "program": "dft", "energy_above_hull_meV_per_atom": 14, "magnetic_order": "none"}, "notes_on_the_results": {"notes": ["By Löwdin's projections, Cl's p orbital along the axis of Vzz holds 1.96 electrons, and the two across it 1.79 each on average. These counts move charge from anions to cations, so they compare only between sites with like neighbours, and to about 0.03 electron. In our tests an imbalance of under 0.2 electron followed the gradient poorly.", "Where the asymmetry is near 1, Vzz's sign and axis say little."]}, "run_times": {"this_property": ["r²SCAN+rVV10 single point with electric field gradients (9 atoms, 192 k-points): 27 s on 4 vCPUs (Intel Xeon).", "r²SCAN+rVV10 single point (9 atoms, 192 k-points): 44 s on 4 vCPUs (Intel Xeon).", "Together these used 4.7 vCPU-minutes."]}}